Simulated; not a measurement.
{"formula": "HfZrW4", "space_group": "F-43m", "property": "optical response and colour of a metal", "method": {"name": "r²SCAN", "program": "dft", "known_error": "In our tests on 21 metals, its reflectance near 633 nm missed the measured one by 4 percentage points in the median, but by 19 to 28 in copper, TiN and AuAl₂, and in an earlier test by 38 in VN."}, "notes": ["The spectrum is that of independent particles, without local fields or spin–orbit coupling. The free electrons' damping isn't calculated, but taken as 0.1 eV. The transitions between bands are smeared by 0.1 eV, and their lifetimes, which would smooth peaks and dips, are left out.", "A reflectance is a flat surface's at normal incidence, and the colour is that of its mirror reflection in daylight. They and ε are means over polarisations. The film is free-standing and has that mean ε, and the sunlight is AM1.5G. The sphere is far smaller than the wavelength, and a value for a range is a mean over photon energy.", "The lowest plasmon is taken as the first energy at which ε₁ rises through zero with an ε₂ under 2, or under 5 if that zero is sharp. The strongest peak of energy loss can lie far higher. Over 8 eV ε₁ often grazes zero, so the plasmon can be many eV wide, and another zero could have counted. Its energy hasn't been tested against measurement."], "values": {"unscreened_plasma_energy_of_free_electrons_eV": 4.6, "lowest_plasmon_eV": 12.14, "interband_onset_eV": null, "reflectance_percent": {"450 nm": 62, "550 nm": 59, "633 nm": 58, "650 nm": 58}, "permittivity_at_633_nm": {"ε1": 9.6, "ε2": 32}, "interband_ε2": {"0.5 eV": 15, "0.75 eV": 21, "1 eV": 30, "1.25 eV": 30, "1.5 eV": 32, "2 eV": 31, "3 eV": 19, "5 eV": 12}, "colour_CIELAB": {"L*": 81, "a*": -1, "b*": -2, "C*": 2}, "sunlight_absorbed_by_an_opaque_piece_percent": 42, "daylight_through_a_10_nm_film_percent": 12, "absorption_of_a_small_sphere_in_water_um2_per_um3": {"400 to 700 nm": 9.3, "700 to 1350 nm": 3.3}, "mean_interband_ε2_from_800_to_2500_nm": 26}, "structure": {"cell": {"a": 7.609}, "sites": [["Hf", "4a", 0, 0, 0], ["Zr", "4c", 0.25, 0.25, 0.25], ["W", "16e", 0.625, 0.625, 0.625]], "relaxed_in": "r²SCAN", "starting_structure": "a calculated one from the Materials Project"}, "ground_state": {"method": "r²SCAN", "program": "dft", "energy_above_hull_meV_per_atom": 0, "magnetic_order": "none"}, "notes_on_the_results": {"notes": ["The DFT code found the electrons' ground state again for the spectrum, with its own PAW datasets, at the structure that an earlier build had relaxed. Since the spectrum nears the absorption edge of a shell in those datasets' cores, the DFT code then generated new datasets on the fly, with more valence electrons, and repeated the SCF. The spectrum is from those. The spectrum's ε₁ includes, at each photon energy, the part from the empty bands above those that are summed, and from the atoms' cores where their datasets allow that.", "The mean ε₁ first rises through zero at 0.68 eV, but with an ε₂ of 23 that is too damped to count as a plasmon. The lowest zero that is sharp, or has little loss, is the plasmon at 12.14 eV.", "Up to 8 eV, the mean ε₂ of the transitions between bands has local peaks of 34 at 1.8 eV and 12 at 6.0 eV. It is already over 1 at 0.3 eV, the lowest energy that is looked at, so no onset is given. A clear window, in which it stays under 1 just above the plasmon, is looked for only where the plasmon lies under 5 eV.", "The absorption of a small sphere of it in water has no strong, clear peak between 0.5 and 5 eV, but rises to 46 μm² per μm³ by 5 eV. The sphere's plasmon needs ε₁ near −3.5 and a small ε₂.", "ε₁ only grazes zero at the plasmon of 12.14 eV, so a small change in ε₁ would remove that crossing. At energies just above the plasmon it stays under 0.05, and it turns negative again at 12.21 eV. Its widest positive stretch after that is from 20.40 eV to the spectrum's end, at 24.00 eV."]}, "run_times": {"this_property": ["r²SCAN single point with independent-particle optics (6 atoms, 8×8×8 k-mesh, 65 empty bands, k·p interpolation between the k-points): 25 s on 16 vCPUs (Intel Xeon)."]}}